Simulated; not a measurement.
{"formula": "AlN", "space_group": "F-43m", "property": "the optical frequencies, with the atoms that move in each", "method": {"name": "lattice dynamics at Γ, starting from the crystal as relaxed in OFR2", "program": "VASP 6.6.1", "run_in": "OFR2", "as_run": ["VASP calculated the vibrations at Γ from displacements in OFR2, for the relaxed crystal."], "in_general": "The harmonic frequencies at the zone centre of the primitive cell are calculated in the ground state's own method and magnetic order, for a metal or an insulator. They leave out the longitudinal shift, anharmonicity and the rest of the zone, so they can't show that a crystal is stable. Against 15 or more crystals' measurements, r²SCAN's and HSE06's highest frequency was typically 2 or 3% off, more if soft. Our DFT code gives the force constants, or VASP the forces on displaced atoms, from which our own scripts take them. The scripts impose the crystal's symmetry and the acoustic sum rule, and find the modes."}, "notes": ["VASP calculated the vibrations at Γ from displacements in OFR2, for the relaxed crystal."], "structure": {"cell": {"a": 4.38}, "sites": [["Al", "4a", 0, 0, 0], ["N", "4c", 0.25, 0.25, 0.25]], "relaxed_in": "OFR2", "starting_structure": "a calculated one from the Materials Cloud three-dimensional crystals database, as copied in the data set Massive Atomic Diversity"}, "values": {"lowest_optical_vibration_at_Γ_in_cm⁻¹": 654, "highest_vibration_at_Γ_without_the_longitudinal_shift_in_cm⁻¹": 654}, "notes_on_the_results": {"notes": ["Optical vibrations at Γ in cm⁻¹: 654 (×3). Its kinetic energy is 66% N and 34% Al. In a polar crystal these are the transverse frequencies.", "Each element's frequency in cm⁻¹, if one of its atoms moved in every primitive cell, all in step, with the other atoms held, as a root mean square over sites and directions: Al 382 and N 531. That leaves out the forces between an atom and its own copies, the nearest 3.1 Å away, so an atom that moved alone could be far faster. The root mean square of all the frequencies at Γ, with the three acoustic ones as zero, is 463 cm⁻¹."]}, "run_times": {"this_calculation": ["VASP, OFR2 forces in one displaced cell for Γ phonons, 4 runs (2 atoms, 432 k-points): 20 to 87 s each on 16 vCPUs (AMD EPYC), summing to 3.7 min."]}}